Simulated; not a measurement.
{"material": "A free film of monoclinic (P2₁/c) ZrO2 with (010) faces, 7 layers of cations thick, at its crystal's own lattice, bare", "series": ["A free film of ZrO2 with faces that come from the fluorite cube's {100}, 7 layers of cations thick, at its crystal's own lattice, bare. What changes is the phase and its face.", "A free film of monoclinic (P2₁/c) ZrO2 with (010) faces, at its crystal's own lattice, bare. What changes is the thickness.", "A free film of a compound in the phase monoclinic (P2₁/c) with (010) faces, 7 layers of cations thick, at its crystal's own lattice, bare. What changes is the compound."], "method": "Plane-wave PAW DFT in VASP 6.6.1, with static nuclei and a 600 eV cutoff, on a neutral periodic film of Zr14O28 with 14 Å of vacuum and a dipole correction. It was cut from the crystal's r²SCAN+rVV10 structure (indexed on a cell of 5.130, 5.234 and 5.291 Å at 90.0°, 99.1° and 90.0°), with a face of 5.130 × 5.291 Å at 80.9°. Energies are on a 2×2 k-mesh that is shifted off Γ. Levels are on a 2×2 one with Γ, which can miss a band's edge, and so are HSE06's energies, as differences from r²SCAN+rVV10's. One-shot HSE06 is HSE06's energy and levels on r²SCAN+rVV10's orbitals, without self-consistency. There is no vibrational energy, substrate or electrode. The learned potential PET-MAD, with an electrostatic term of ours, relaxed 164 arrangements of a face on 1 cut between the layers of cations, with the inside held, and then 10 whole films. It also relaxed 15 starts made from the forms that like films take at another thickness or strain, in a smaller cell or in a like compound. With steps from PET-MAD, r²SCAN+rVV10 relaxed 1 structure. No larger cell was searched, and no other phase unless this film or a like one fell into it. Every atom was free, with no symmetry. The other functionals' values are single points on that structure and on its crystal's. By our own marks, a film keeps its phase if at most a twentieth of its middle layers' bonds break, as few are new, and as vectors they lie within 0.42 Å of the crystal's on average. A bond that moves by over 1.2 Å counts as broken.", "known_errors": ["r²SCAN+rVV10's bare surface energies, as means over Wulff shapes, against 17 measured on oxides, nearly all by calorimetry on powders: 28% off on average (our mark is 25%), and 7 are too large in size; the changes between them are 79% off (mark 50%), and 37 of 49 go the right way. This missed our marks. The measurements disagree too: monoclinic ZrO2 has 3.45 J/m² by its heat of solution (Radha et al., 2009), and 1.93 by that of adsorbing water (Drazin and Castro, 2015).", "r²SCAN+rVV10's shifts of the outer atoms, against 18 from diffraction on TiO2, Al2O3, MgO and ZnO: 64% off on average (our mark is 40%), and 12 are too large in size; 16 of 18 have the right sign. This missed our marks.", "The crystals' ionisation energies in HSE06, one-shot or self-consistent, against 9 from photoemission on oxides and GaN: 7% off on average (our mark is 10%), and 3 are too large in size; the changes between them are 71% off (mark 50%), and 24 of 27 go the right way. This missed our marks.", "A search with twice the effort, from another seed, found a lower form, by over 0.02 J/m², in 0 of 40 bare films that keep their phase. The largest gain was 0.00 J/m², or 0% of their mean surface energy.", "The records give the forms so found, but a film with no such start may have missed as much.", "In PBEsol, Quantum ESPRESSO's energies for each area differ from VASP's by 1.1% on average, in 82 of our bare films.", "On average over the 319 of our bare ZrO2 films that had both, one-shot HSE06 differs from self-consistent HSE06 by 0.2% in the energy for each area, +0.05 eV (+0.6%) in the ionisation energy and +0.12 eV (+2.4%) in the gap."], "thickness_at_the_crystal's_density_nm": 1.83, "r²SCAN+rVV10_phase": "Of the 56 bonds that its middle has as cut, it has broken 2, and it has made 0 new. As vectors they lie 0.21 Å from the crystal's. The coordination there is 6.7. So it keeps its phase.", "energies": {"about": "The film's energy over that of its crystal, for the area of its two faces, so it's their mean.", "surface_energy_J_per_m2": {"r²SCAN+rVV10": 1.631, "r²SCAN": 1.419, "PBEsol": 1.358, "LDA": 1.602, "one-shot HSE06": 1.329, "HSE06": 1.329, "spread_as_percent_of_the_main_value": 19}, "the_compound's_usual_phase": "monoclinic (P2₁/c)", "the_film's_energy_over_that_phase's_crystal_meV_per_cation": {"r²SCAN+rVV10": 389.7, "r²SCAN": 339.1, "PBEsol": 324.4, "LDA": 382.9, "one-shot HSE06": 317.5, "HSE06": 317.7}}, "r²SCAN+rVV10_stress": {"about": "The film's stress beyond its crystal's, as the mean of its two faces. It's positive where a face would shrink, and x is along the cell's first axis.", "surface_stress_N_per_m": {"xx": 0.95, "yy": 4.52, "xy": 0.48}}, "levels_eV": {"the_top's_vacuum_over_the_bottom's": {"r²SCAN+rVV10": 0.0, "r²SCAN": 0.0, "PBEsol": 0.0, "LDA": 0.0, "HSE06": 0.0}, "about_the_edges": "Against the vacuum beside each face. The film's own edges are its last filled and first empty levels, wherever in the film they lie. The crystal's edges are those of the bulk, placed by the mean potential at the middle layers' cations, so they leave out surface states and confinement.", "the_film's_own_edges": {"r²SCAN+rVV10": {"top": {"ionisation_energy": 8.15, "electron_affinity": 4.18}, "bottom": {"ionisation_energy": 8.15, "electron_affinity": 4.18}, "gap": 3.97}, "one-shot HSE06": {"top": {"ionisation_energy": 8.9, "electron_affinity": 3.72}, "bottom": {"ionisation_energy": 8.9, "electron_affinity": 3.72}, "gap": 5.17}, "HSE06": {"top": {"ionisation_energy": 8.91, "electron_affinity": 3.83}, "bottom": {"ionisation_energy": 8.91, "electron_affinity": 3.83}, "gap": 5.08}}, "the_crystal's_edges": {"r²SCAN+rVV10": {"top": {"ionisation_energy": 8.09, "electron_affinity": 3.94}, "bottom": {"ionisation_energy": 8.08, "electron_affinity": 3.94}, "gap": 4.14}, "one-shot HSE06": {"top": {"ionisation_energy": 8.81, "electron_affinity": 3.5}, "bottom": {"ionisation_energy": 8.81, "electron_affinity": 3.5}, "gap": 5.31}, "HSE06": {"top": {"ionisation_energy": 8.82, "electron_affinity": 3.6}, "bottom": {"ionisation_energy": 8.82, "electron_affinity": 3.6}, "gap": 5.22}}}, "r²SCAN+rVV10_structure": {"about": "Coordinations are Hoppe's effective ones, with their weighted bond lengths. An anion's charge is Bader's, with its hydrogens'. A face's anions are those down to 1.2 Å under its outer layer of cations.", "space_group_within_0.05_A": "P-1", "its_cut_leaves_two_like_faces": true, "the_crystal": {"coordination": 6.7, "bond_A": 2.143, "bader_charge_e": 2.67, "anions": ["4 O on 3 cations at 2.10 Å, -1.31 e", "4 O on 4 cations at 2.21 Å, -1.36 e"]}, "layers_of_cations_from_the_top": {"coordination": [5.2, 6.5, 6.6, 6.8, 6.6, 6.5, 5.2], "bond_A": [2.092, 2.145, 2.14, 2.143, 2.14, 2.145, 2.092], "bader_charge_e": [2.62, 2.66, 2.67, 2.67, 2.67, 2.66, 2.62]}, "spacings_between_them_A": [2.409, 2.656, 2.608, 2.607, 2.655, 2.409], "their_changes_from_the_crystal's_percent": [-8.0, 1.5, -0.4, -0.4, 1.5, -7.9], "each_face's_anions_and_any_foreign_ones_inside": {"top": ["2 O on 2 cations at 1.99 Å, -1.24 e", "2 O on 4 cations at 2.24 Å, -1.38 e"], "bottom": ["2 O on 2 cations at 1.99 Å, -1.24 e", "2 O on 4 cations at 2.24 Å, -1.38 e"]}, "cell_A": [[5.13, 0.0, 0.0], [0.84, 5.224, 0.0], [0.0, 0.0, 31.5]], "fractional_positions": {"O": "0.5055 0.0042 0.7771; 0.0039 0.5088 0.7766; 0.0046 0.0030 0.7187; 0.5041 0.5088 0.7172; 0.4954 0.0123 0.6947; 0.0093 0.4864 0.6926; 0.9047 0.8919 0.6383; 0.4657 0.4829 0.6303; 0.3946 0.9674 0.6158; 0.9383 0.3576 0.6119; 0.0736 0.6608 0.5566; 0.5531 0.4777 0.5411; 0.5653 0.9779 0.5410; 0.0741 0.1577 0.5273; 0.9351 0.8395 0.4727; 0.4439 0.0193 0.4590; 0.4562 0.5195 0.4589; 0.9356 0.3363 0.4434; 0.0710 0.6399 0.3882; 0.6146 0.0299 0.3842; 0.5436 0.5144 0.3697; 0.1045 0.1055 0.3617; 0.0000 0.5109 0.3074; 0.5141 0.9847 0.3053; 0.5055 0.4879 0.2828; 0.0049 0.9939 0.2813; 0.0061 0.4877 0.2234; 0.5044 0.9922 0.2229", "Zr": "0.2548 0.2573 0.7436; 0.7523 0.7558 0.7435; 0.2559 0.7676 0.6676; 0.7602 0.2478 0.6665; 0.7221 0.7097 0.5894; 0.2782 0.2784 0.5762; 0.2818 0.7880 0.5073; 0.7274 0.2091 0.4927; 0.7310 0.7189 0.4239; 0.2871 0.2875 0.4106; 0.2491 0.7496 0.3335; 0.7533 0.2297 0.3324; 0.2577 0.2403 0.2565; 0.7551 0.7389 0.2564"}}, "run_times": ["a crystal's r²SCAN+rVV10 relaxation in VASP, with steps from PET-MAD, 10 runs (12 to 24 atoms): 274 to 1,537 s each on 16 vCPUs (AMD EPYC, Intel Xeon).", "a search of the faces with the learned potential PET-MAD, 2 runs (42 atoms): 117 to 177 s each on 16 vCPUs (AMD EPYC, Intel Xeon).", "a film's r²SCAN+rVV10 relaxation in VASP, with steps from PET-MAD (42 atoms): 648 s on 16 vCPUs (AMD EPYC).", "relaxations with the learned potential PET-MAD, 2 runs (42 atoms): 40 to 44 s each on 8 vCPUs (AMD EPYC).", "a film's single points in VASP, in r²SCAN+rVV10, r²SCAN, PBEsol and the LDA, with Bader's charges by critic2 (42 atoms): 841 s on 16 vCPUs (AMD EPYC).", "a film's one-shot HSE06 single point in VASP, after one in r²SCAN+rVV10 (42 atoms): 604 s on 16 vCPUs (Intel Xeon).", "a film's HSE06 single point in VASP, after one in r²SCAN+rVV10 (42 atoms): 3,279 s on 32 vCPUs (AMD EPYC).", "a crystal's single points in VASP, in r²SCAN+rVV10, r²SCAN, PBEsol and the LDA, with Bader's charges by critic2 (12 atoms): 173 s on 8 vCPUs (AMD EPYC).", "a crystal's one-shot HSE06 single point in VASP, after one in r²SCAN+rVV10, 2 runs (12 atoms): 112 to 197 s each on 8 vCPUs (AMD EPYC).", "a crystal's HSE06 single point in VASP, after one in r²SCAN+rVV10 (12 atoms): 1,066 s on 16 vCPUs (AMD EPYC).", "a crystal's single points in VASP, in r²SCAN+rVV10, r²SCAN, PBEsol and the LDA, with Bader's charges by critic2 (12 atoms): 179 s on 16 vCPUs (AMD EPYC).", "a crystal's HSE06 single point in VASP, after one in r²SCAN+rVV10 (12 atoms): 1,148 s on 32 vCPUs (AMD EPYC).", "a crystal's r²SCAN+rVV10 relaxation in VASP, with steps from PET-MAD, 2 runs (12 atoms): 330 to 446 s each on 8 vCPUs (Intel Xeon)."]}